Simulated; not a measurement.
{"formula": "HgCdCl4", "space_group": "C2/m", "property": "relaxed structure and formation energy", "method": {"name": "r²SCAN+rVV10", "program": "dft", "known_error": "On layered crystals in our tests, it missed measured formation enthalpies by 0.08 eV per atom and volumes by 1.9% on average. Its competing phases and elements may have used any of our builds. Put on one zero, their energies agreed within 0.13 meV per atom in nine of ten, but about one magnetic run in fifty ended in another state."}, "notes": ["The values with spin–orbit coupling rest on a further run, with no atom moved. All the others leave it out.", "The hull is built from a list of measured and predicted phases of these elements, in the same method. Most of those were relaxed by a learned potential and then loosely by DFT, which in a few left the potential's cell as it was.", "A label such as Cl1 counts that element's sites, in the structure's order.", "The formation energy is relative to solid Hg, hcp Cd and Cl₂ molecules.", "Our list of phases has no other structure of this formula, so none was compared.", "The gap of a halide in r²SCAN+rVV10 is typically 25 to 35% too narrow, by our tests."], "values": {"formation_energy_eV_per_atom": -1.121, "energy_above_hull_meV_per_atom": 16, "cohesive_energy_eV_per_atom": 2.34, "band_gap_eV": 2.79, "gap_is_direct": false, "least_direct_gap_eV": 2.94, "density_g_per_cm3": 5.03, "volume_Å3_per_atom": 25.02, "magnetic_order": "none", "formation_energy_with_spin_orbit_eV_per_atom": -1.113, "band_gap_with_spin_orbit_eV": 2.75, "least_direct_gap_with_spin_orbit_eV": 2.9, "dimensions_of_bonding": 2, "is_polar": false, "nearest_neighbours_Å": {"Cd–Cl": 2.64, "Hg–Cl": 2.68}, "neighbours": {"Hg": "6 Cl (4 at 2.68 and 2 at 2.69 Å) [HgCl₆ octahedron, angles 86 to 94°]", "Cd": "6 Cl at 2.64 Å [CdCl₆ octahedron, angles 86 to 94°]", "Cl1": "2 Cd at 2.64 Å and 1 Hg at 2.69 Å", "Cl2": "1 Cd at 2.64 Å and 2 Hg at 2.68 Å"}, "shortest_distances_of_other_pairs_Å": {"Hg–Hg": 3.86, "Cd–Cd": 3.86, "Hg–Cd": 3.87}, "lowest_mixture_of_other_formulas": [{"formula": "CdCl2", "space_group": "R-3m", "share_of_atoms": 0.5, "formation_energy_eV_per_atom": -1.429, "structure_is_from": "the Materials Project"}, {"formula": "HgCl2", "space_group": "Pnma", "share_of_atoms": 0.5, "formation_energy_eV_per_atom": -0.845, "structure_is_from": "the Materials Project"}], "energy_above_that_mixture_meV_per_atom": 16}, "structure": {"cell": {"a": 13.402, "b": 3.858, "c": 6.7, "beta": 119.94}, "sites": [["Hg", "2a", 0, 0, 0], ["Cd", "2d", 0, 0.5, 0.5], ["Cl", "4i", 0.1246, 0, 0.4635], ["Cl", "4i", 0.3746, 0, 0.0464]], "relaxed_in": "r²SCAN+rVV10", "before_relaxation": {"source": "a calculated one from the Alexandria database", "space_group": "P2_1/c", "cell": {"a": 6.844, "b": 3.938, "c": 14.347, "beta": 118}, "sites": [["Hg", "2a", 0, 0, 0], ["Cd", "2d", 0.5, 0, 0.5], ["Cl", "4e", 0.0579, 0.0144, 0.3848], ["Cl", "4e", 0.452, 0.501, 0.6142]]}}, "notes_on_the_results": {"notes": ["DFT reaches this structure both by itself and after a learned potential has taken the relaxation's first steps. No distortion of lower symmetry was looked for, except any that an order of spins or orbitals brings, so the crystal may be unstable against one.", "The crystal's relaxation began in space group P2_1/c with 12 atoms in the primitive cell, and ended within 0.03 Å of the higher symmetry of space group C2/m.", "Through its 6 Cl, Hg shares edges with 2 Hg and 4 Cd. Through its 6 Cl, Cd shares edges with 4 Hg and 2 Cd.", "The strongest bonds, judged by their lengths, form layers, and the shortest contact between those is Cl–Cl at 3.63 Å.", "No moments survive from a start with parallel spins.", "The band gap is indirect, from the zone-boundary point k = (1, 0, 0) to Γ. The least direct gap lies at Γ. Here k is in the reciprocal axes of the conventional cell."]}, "run_times": {"relaxation_and_ground_state": ["The learned potential PET-MAD, first guess at the structure, which DFT may not use (12 atoms): 14 s on 4 vCPUs (AMD EPYC).", "r²SCAN+rVV10 single point, 4 runs: from 10 s (6 atoms, 45 k-points) to 19 s (12 atoms, 24 k-points, spin-polarised) on 4 vCPUs, summing to 64 s.", "r²SCAN+rVV10 relaxation, 5 runs: from 7 s (12 atoms, 24 k-points, 2 steps) to 13 s (12 atoms, 24 k-points, 7 steps) on 16 vCPUs (Intel Xeon), summing to 51 s.", "r²SCAN+rVV10 relaxation (6 atoms, 60 k-points, 2 steps): 14 s on 4 vCPUs (Intel Xeon).", "r²SCAN+rVV10 single point with band energies, 2 runs (6 atoms, 60 k-points): 10 s (bands at 20 k-points) and 20 s (bands at 125 k-points) on 4 vCPUs (Intel Xeon).", "r²SCAN+rVV10+SOC single point with band energies (6 atoms, 45 k-points, bands at 11 k-points): 11 s on 16 vCPUs (Intel Xeon).", "Together these used 25 vCPU-minutes."]}}